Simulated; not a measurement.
{"reaction": "[HfCl4]2 → 2 HfCl4", "what": "Splitting the dimer of hafnium tetrachloride, in the gas", "about": "Each species is calculated as one uncharged molecule in vacuum, in its lowest form found, whatever its form in a real solid, liquid or vapour. Molecules are chosen to fill series, and some have never been made.", "series": ["Splitting the dimer of MCl4, in the gas", "Splitting the dimer of HfZ4, in the gas"], "method": {"program": "The DFT code, in Gaussian basis sets, with all electrons and scalar relativity (X2C).", "structures": "Shapes, conformers and spins were searched with the learned potential OrbMol-v2. The lowest few of each spin were then relaxed in PBE0-D3(BJ), which also gave the harmonic vibrations. That used x2c-TZVPPall on C and H, and the energies' basis on other atoms.", "energies": "Single points on those structures, each with a search for lower electronic states, in x2c-TZVPPall (quadruple zeta from K on) with added diffuse functions, and with no counterpoise correction. Open shells are unrestricted, and so is a singlet where that lowers it. Each species has the spin that is lowest in ωB97M-V, which is the main method. ωB97M(2) is a double hybrid.", "CCSD(T)": "On restricted Hartree–Fock orbitals, in x2c-TZVPPall, plus MP2's change on going to x2c-QZVPPall with added diffuse functions. Hf to Hg instead have cc-pwCVTZ-PP and cc-pwCVQZ-PP, with core potentials. The valence is correlated, with any shells just under it, and the rest is frozen. It isn't extrapolated to a complete basis.", "thermal_terms": "An ideal gas at 1 bar, of rigid rotors with PBE0-D3(BJ)'s unscaled harmonic vibrations. The entropy of modes under about 100 cm⁻¹ is damped by Grimme's formula. Only one conformer counts, so entropies and free energies of floppy molecules are rough. All the methods share these terms, and the spin–orbit shift.", "charges_and_bond_orders": "Intrinsic charges and spin populations come from the DFT code's own form of intrinsic atomic orbitals, and bond orders are Wiberg–Mayer indices in similar orbitals.", "spin_orbit_coupling": "Its shift is that of self-consistent two-component PBE0, in a triple-zeta basis with spin–orbit core potentials on heavy atoms. A light degenerate radical has its first-order lowering instead, and a free F, Cl or Br atom has its hydride's shift plus that lowering (an atom's from the DFT code's built-in PBE atom)."}, "check_against_measurements": "This reaction counts as unchecked, as the check had too few cases like it. On 20 measured enthalpies of splitting dimers (halides of Li, Na, K, Al, Ga, In, Sn and Fe, and Al2Me6), ωB97M-V is off by a mean of 5 kJ/mol (3.1%), and passes the marks that were set beforehand.", "check_of_the_search": "Of 139 random reactions that were searched again, with 2.5 times the effort and other random starts, 0 of 263 species and 2 of 32 saddles came out over 4 kJ/mol lower. The largest fall in a barrier was 41 kJ/mol (13%). The reaction enthalpies moved by a mean of 0.1 kJ/mol (0.04%). That leaves out 1 whose repeat hadn't ended.", "products_less_reactants": {"enthalpy_at_298_K_kJ_per_mol": {"ωB97M-V": 37.5, "PBE0-D3(BJ)": 33.8, "r²SCAN-D4": 29.0, "ωB97M(2)": 41.8, "CCSD(T)": 37.5}, "agreement": "The 5 values agree on its sign. They span 13 kJ/mol, or 34% of ωB97M-V's.", "its_parts_kJ_per_mol": {"ωB97M-V electronic energy": 42.8, "spin–orbit shift": -0.5, "PBE0-D3(BJ) zero-point energy": -2.4, "heating to 298 K": -2.4}, "PBE0-D3(BJ)_entropy_at_298_K_J_per_mol_K": 153, "ωB97M-V_Gibbs_energy_at_1_bar_kJ_per_mol": {"298 K": -8, "500 K": -42, "700 K": -76}, "D3(BJ)_dispersion's_part_of_PBE0's_value_kJ_per_mol": 22.3}, "ceilings_on_the_rate": {"method": "A rough ceiling, as no path was searched: the equilibrium constant, times the rate at which the two products would rejoin if every collision of hard spheres 5 Å across did so, and at most kT/h. A barrier to rejoining, a change of spin or the need to line up makes the real rate lower, perhaps by powers of ten. It's the forward rate alone, in the high-pressure limit, so a small molecule at a reactor's pressure can be far slower, and a surface far faster. The rates aren't checked against measurements, and an error of 10 kJ/mol changes one 8-fold at 300 °C. The methods share their entropies, whose error can be tenfold too, and isn't in the spread.", "200 °C": {"log10_of_the_rate_per_s": {"ωB97M-V": 13.0, "PBE0-D3(BJ)": 13.0, "r²SCAN-D4": 13.0, "ωB97M(2)": 12.9, "CCSD(T)": 13.0}, "spread_across_methods_in_powers_of_ten": 0.1, "at the cap that kT/h sets": ["ωB97M-V", "PBE0-D3(BJ)", "r²SCAN-D4", "CCSD(T)"]}, "300 °C": "In every method it's at the cap that kT/h sets, 10^13.1 per s, so the energies don't limit it.", "400 °C": "In every method it's at the cap that kT/h sets, 10^13.1 per s, so the energies don't limit it."}, "species": [{"species": "[HfCl4]2", "name": "hafnium tetrachloride dimer", "formula": "Cl8Hf2", "spin": "singlet", "starts_relaxed": {"by the learned potential": 56, "by DFT, until clearly higher": 5}, "in_PBE0-D3(BJ)": {"bonds_to_the_centre": [{"ligand": "Cl", "count": 6, "distances_Å": {"Hf–Cl": 2.303}, "bond_order": 1.09, "relaxed_force_constant_N_per_m": 248, "ligand's_intrinsic_charge_e": -0.29}, {"ligand": "Cl", "count": 2, "binds": "bridging", "distances_Å": {"Hf–Cl": [2.463, 2.67]}, "sum_of_those_bonds'_orders": 1.04, "ligand's_intrinsic_charge_e": -0.31}], "angles_degrees": {"Cl–Hf–Cl": [77, 87, 90, 100, 113, 121, 122, 167]}, "distance_between_the_centres_Å": 4.024, "bond_order_between_the_centres": 0.0, "centre's_charge_e": {"intrinsic": 1.19, "Bader": 2.45}, "dipole_moment_D": 0.0, "highest_filled_level_eV": -9.47, "orbital_gap_eV": 6.81, "zero_point_energy_kJ_per_mol": 27.3, "entropy_at_298_K_J_per_mol_K": 584, "strongest_harmonic_infrared_bands_[cm⁻¹,km/mol]": [[129, 22], [208, 44], [305, 150], [384, 229], [395, 161]], "atoms_Å": "Hf 0.000 0.000 0.000; Cl -0.318 1.106 1.995; Cl 1.054 -2.225 -0.084; Cl 0.025 1.414 -1.818; Cl -2.073 -0.984 -0.266; Hf 3.652 -1.677 0.195; Cl 3.972 -2.785 -1.798; Cl 2.598 0.548 0.277; Cl 3.625 -3.089 2.015; Cl 5.725 -0.693 0.462"}}, {"species": "HfCl4", "name": "hafnium tetrachloride", "formula": "Cl4Hf", "spin": "singlet", "starts_relaxed": {"by the learned potential": 16, "by DFT, until clearly higher": 3}, "in_PBE0-D3(BJ)": {"bonds_to_the_centre": [{"ligand": "Cl", "count": 4, "distances_Å": {"Hf–Cl": 2.302}, "bond_order": 1.08, "relaxed_force_constant_N_per_m": 263, "ligand's_intrinsic_charge_e": -0.31}], "angles_degrees": {"Cl–Hf–Cl": [109, 110]}, "centre's_charge_e": {"intrinsic": 1.23, "Bader": 2.42}, "dipole_moment_D": 0.0, "highest_filled_level_eV": -9.7, "orbital_gap_eV": 7.6, "zero_point_energy_kJ_per_mol": 12.5, "entropy_at_298_K_J_per_mol_K": 368, "strongest_harmonic_infrared_bands_[cm⁻¹,km/mol]": [[103, 8], [397, 250]], "atoms_Å": "Hf 0.000 0.000 0.000; Cl 0.549 -2.233 0.125; Cl 0.094 0.694 -2.193; Cl 1.488 1.227 1.257; Cl -2.131 0.312 0.813"}}], "notes_on_the_results": {"remarks": ["The dimer is bridged by 2 Cl."]}, "run_times": ["search over shapes, conformers and spins, with the learned potential OrbMol-v2, 2 runs (5 to 10 atoms): 19 to 156 s each on 4 vCPUs (AMD EPYC).", "PBE0-D3(BJ) relaxations and vibrations, in the DFT code (10 atoms): 920 s on 16 vCPUs (AMD EPYC).", "single points in four functionals, with PBE0's charges and bond orders, in the DFT code (10 atoms): 110 s on 16 vCPUs (AMD EPYC).", "PBE0-D3(BJ) relaxations and vibrations, in the DFT code (5 atoms): 268 s on 4 vCPUs (AMD EPYC).", "single points in four functionals, with PBE0's charges and bond orders, in the DFT code (5 atoms): 47 s on 4 vCPUs (AMD EPYC).", "PBE0 single points without and with spin–orbit coupling, in the DFT code (10 atoms): 43 s on 8 vCPUs (AMD EPYC).", "CCSD(T) in a triple-zeta basis, and MP2 in a quadruple-zeta one, in the DFT code (10 atoms): 32 s on one H200.", "PBE0 single points without and with spin–orbit coupling, in the DFT code (5 atoms): 9 s on 4 vCPUs (AMD EPYC).", "CCSD(T) in a triple-zeta basis, and MP2 in a quadruple-zeta one, in the DFT code (5 atoms): 23 s on 16 vCPUs (AMD EPYC)."]}